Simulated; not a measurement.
{"formula": "LiAlBr4", "space_group": "I-4", "property": "Bader charges", "method": {"name": "r²SCAN+rVV10, with Bader's analysis of the density", "program": "our DFT code", "known_error": "In our tests on over 100 crystals, our DFT code's and VASP's mean charges of an element differed by 0.01 e in the median, and by about 0.3 e at most, in perchlorates, where our DFT code's match a calculation with all the electrons."}, "notes": ["A Bader charge is not an oxidation state: in a salt it's usually smaller, and in an alloy it also counts how the atoms share the space.", "Our own script averages the atoms' charges, and gives any maximum of the density on a bond between two like atoms of a non-metal or metalloid to those atoms.", "The remaining notes are on the crystal's structure and ground state.", "The gap of a halide in r²SCAN+rVV10 is typically 25 to 35% too narrow, by our tests."], "values": {"mean_charges_e": {"Li": 0.9, "Al": 2.36, "Br": -0.81}, "mean_basin_volumes_Å3": {"Li": 3.9, "Al": 5.3, "Br": 42.2}}, "structure": {"cell": {"a": 5.766, "c": 10.722}, "sites": [["Li", "2a", 0, 0, 0], ["Al", "2c", 0, 0.5, 0.25], ["Br", "8g", 0.2429, 0.2748, 0.128]], "relaxed_in": "r²SCAN+rVV10", "starting_structure": "a calculated one from the Open Quantum Materials Database"}, "ground_state": {"method": "r²SCAN+rVV10", "program": "our DFT code", "energy_above_hull_meV_per_atom": 7, "magnetic_order": "none"}, "notes_on_the_results": {"notes": ["The remaining notes are on the crystal's structure and ground state.", "The crystal lies 7 meV per atom above another structure of this formula, one built by analogy with a form of LiGaBr₄, in space group P2_1/c."]}, "run_times": {"this_property": ["Our DFT code, r²SCAN+rVV10 single point with Bader charges (6 atoms, 245 k-points): 20 s on 4 vCPUs (Intel Xeon)."]}}